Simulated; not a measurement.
{"formula": "NpHCl6", "space_group": "P-1", "property": "magnetic ground state among collinear orders", "method": {"name": "r²SCAN+rVV10", "program": "dft", "known_error": "On compounds of Ce, Yb and the actinides in our tests, it told rightly whether a magnet has a net moment or is an antiferromagnet in 29 of 41, and gave moments to 30 of 43 that have no magnetic order."}, "notes": ["The moments are spins alone, and a site's is that within a sphere whose radius is about 0.4 of its atom's shortest bond.", "A label such as Cl1 counts that element's sites, in the structure's order.", "The values with spin–orbit coupling rest on a further run, with no atom moved and the spins started along c. All the others leave it out. A small change in an actinide's spin doesn't show that the coupling matters little.", "A partly filled 5f shell has several states in r²SCAN, and a calculation can end in one that is up to 0.1 eV per atom above the lowest, with another gap and another ranking of the magnetic orders.", "The moments on neptunium are the spins alone, without the orbital moment, which opposes the spin and is usually as large or larger. The real moments on neptunium, and their order, may be quite different, or they may vanish.", "r²SCAN puts the filled 5f levels of neptunium too high and the empty ones too low, so the real gap may be much wider than r²SCAN's, as it was by 1.5 to 2 eV in our tests of three dioxides.", "With spin–orbit coupling a gap in r²SCAN+rVV10 is usually too narrow, so it needn't be nearer the real one than the gap without."], "caution": "Some of these results are doubtful; see the notes after them.", "values": {"magnetic_order": "antiferromagnetic", "kind_of_order_is_decided_in_this_method": false, "net_moment_μB_per_formula_unit": 0.0, "site_moments_μB": {"Np": [2.14, -2.14], "Cl1": [0.08, -0.08], "Cl2": [0.08, -0.08]}, "with_spin_orbit": {"sizes_of_spin_moments_μB": {"Np": 2.0}}, "without_it_on_the_same_k_points": {"sizes_of_spin_moments_μB": {"Np": 2.14}}, "list_of_orders": [{"order": "the ground state's order (spins opposed in none of the Np–Np pairs at 6.27 Å, all at 6.38 Å and all at 6.81 Å)", "energy_meV_per_magnetic_atom": -1.6}, {"order": "spins opposed in all of the Np–Np pairs at 6.27 Å, none at 6.38 Å and half at 6.81 Å", "energy_meV_per_magnetic_atom": -1.4}, {"order": "spins opposed in all of the Np–Np pairs at 6.27 Å, none at 6.38 Å and all at 6.81 Å", "energy_meV_per_magnetic_atom": -1.3}, {"order": "spins opposed in half of the Np–Np pairs at 6.27 Å, half at 6.38 Å and half at 6.81 Å", "energy_meV_per_magnetic_atom": -0.9}, {"order": "parallel spins", "energy_meV_per_magnetic_atom": 0}]}, "structure": {"cell": {"a": 6.383, "b": 6.273, "c": 6.807, "alpha": 88.87, "beta": 117.25, "gamma": 117.43}, "sites": [["Np", "1a", 0, 0, 0], ["H", "1e", 0.5, 0.5, 0], ["Cl", "2i", 0.1358, 0.8942, 0.749], ["Cl", "2i", 0.1808, 0.7736, 0.2622], ["Cl", "2i", 0.4881, 0.4192, 0.2146]], "relaxed_in": "r²SCAN+rVV10", "starting_structure": "a calculated one from the Alexandria database"}, "ground_state": {"method": "r²SCAN+rVV10", "program": "dft", "energy_above_hull_meV_per_atom": 34}, "notes_on_the_results": {"notes": ["By their coarse meshes of k-points, the list's energies can be several meV off.", "The crystal's relaxation moved far from the starting structure.", "The magnetic order is undecided, since the lowest states are too close to rank with confidence. One of them has a net moment of 2.0 μB per formula unit, and the values are for another. Spins are parallel out to 6.27 Å, and opposed in all of the Np–Np pairs at 6.38 Å and in all at 6.57 Å. The spins form alternating (1 0 −1) layers, 5.3 Å apart. With its spins parallel, the net moment is 2.00 μB per formula unit, which counts the spin outside the spheres too.", "This is the lowest state found from 16 collinear starts. The list's distances and energies, per Np, are from rougher runs with fewer k-points, on the structure relaxed from parallel spins. With the full k-points, and relaxed only where that promised a gain, this state lies 0.3 meV per Np below parallel spins. Relaxing this order promised next to no gain, so its structure is the one to which the parallel start relaxed. The gap depends on the order: in r²SCAN+rVV10 and on the same k-points, another state, with a net moment of 2.0 μB per formula unit, has a gap that is 0.08 eV narrower. The list leaves out further states, from −0.5 up."]}}